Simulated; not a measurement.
{"subject": "A step of wet etching: the Si–O bond of Si(OH)₃–OB(OH)₂, attacked in water by HF, with 3 further water molecules", "context": "The cluster is a free molecule that stands for one site of borosilicate glass, with no lattice to hold it. The etchant is met in dilute HF. Clusters and etchants are crossed systematically, so this needn't be a workable etch, and one step's rate isn't a film's etch rate.", "cluster_smiles": "OB(O)[O:2][Si:1](O)(O)O", "etchant_smiles": "[FH:3]", "numbered_atoms": "1 is the centre, 2 leaves it, and 3 or an atom like it attacks. Protons on N, O, S and halogens are free to move, so the names are of the starting forms.", "total_charge": 0, "method": {"search": "A learned potential (OrbMol-v2), with a correction for the solvent that we fitted to DFT, searched at random for the complexes, intermediates and saddles, with protons passing directly or by way of the other molecules. It kept only paths on which the named etchant breaks the named bond, though a water may bind the centre too, and which leave the cluster's other bonds whole. So an attack by another of the molecules, on another bond or on a capping group may be faster. Most of that search ran on a quicker network that we taught to copy the potential, which then refined the lowest. All structures are closed shells, so no path by way of radicals, or of the solid's own electrons and holes, was searched.", "structures_and_vibrations": "B3LYP-D4 in PySCF, in a C-PCM continuum of water with SMD's radii (but at least 2 Å for metals), then converged the lowest candidates, followed each saddle downhill to both its ends by relaxations in short steps, and gave the vibrations, by differences of its forces. Its basis is def2-SVP on H to F, and def2-TZVP on heavier atoms without the main groups' f functions, with diffuse functions on N, chalcogens and halogens. Every structure, vibration and energy here is from DFT or beyond. ", "energies": "Final energies are single points by PySCF, in the def2-TZVPD basis with density fitting, in SMD's continuum of water at 25 °C, with SMD18's radii for Br and I and at least 2 Å for each metal. Elements past Kr have def2's scalar-relativistic core potentials, and there is no other relativity, no spin–orbit coupling and no counterpoise correction. The second continuum is C-PCM, with 1.2 times the van der Waals radii (1.32 Å for H, and at least 2.4 Å for metals) and no surface tensions. The values in a vacuum are on the same structures. There most ions with two or more negative charges don't bind their last electrons, which only the basis holds in. CCSD(T) is a composite estimate of its basis limit in a vacuum, with ωB97M-V's solvation energy added: Hartree–Fock in quadruple zeta, MP2's correlation extrapolated from triple and quadruple zeta (both by PySCF), and Psi4's DLPNO-CCSD(T) less its local MP2 in triple zeta, with its normal cut-offs, but for a tight one on pairs and looser ones on triples. The bases are jun-cc-pV(n+d)Z for H, B to F and Al to Cl, cc-pwCVnZ for the d block, and aug-cc-pwCVnZ less its highest diffuse shell for the heavier p block, with core potentials from Cu on. The d block's outer cores and the heavier p block's d shells are correlated, and other cores are frozen. On 14 small reactions of ours, the local approximation was 0.014 eV (0.6% of their mean size) from canonical CCSD(T) on average, and at most 0.04 eV (3%), and bound every complex a little too weakly.", "charges_and_bond_orders": "Charges, Wiberg's bond orders (both in intrinsic atomic orbitals) and frontier levels are ωB97M-V's in SMD. Atoms are numbered by their lines in that point's own structure, and angles are in degrees.", "free_energies": "A free energy adds to each method's energy the zero-point and thermal terms of a rigid rotor and harmonic oscillator, with Grimme's free-rotor entropy for soft modes, at 1 mol/L. Each state is the lowest arrangement that was found for it, with no symmetry number or entropy of conformers, so values are for one bond. Changes of conformer and of hydrogen bonds, the moves of protons away from an intermediate's centre or within the reactants' and products' complexes, and a metal's uptake of water are all taken to be fast.", "barriers_and_rates": "The barrier is the largest rise in free energy along the path, from the separate reactants, their complex, or any intermediate that is reached before that rise's top. B3LYP-D4, with estimated thermal terms, judges which minima off the path are so reached. But where such a minimum seemed deep enough to raise the barrier, and its way in lay within about 30 kJ/mol of that top, ωB97M-V at 25 °C settles it for all methods. Every method's barrier is along the path that is lowest by ωB97M-V, which needn't be its own lowest. Rates are Eyring's, with no tunnelling or recrossing. The continuum is that of pure water at 25 °C at every temperature, which is a rough stand-in for a hot or concentrated bath, and its own entropy is counted in the energy. Bringing molecules together costs a gas's entropy here, so a barrier from the separate reactants probably grows too fast with temperature, by roughly 15 kJ/mol in 100 K, and these rates give no reliable activation energy."}, "known_errors": "These calculations missed their check against measurements, in every method. On 31 measured rates of molecules in water, ωB97M-V's barriers are 13 kJ/mol (17%) off on average, which is over a hundredfold in rate. It orders 49 of 53 clearly different pairs of molecules' rates rightly, but its differences are about as far off as the measured ones are large. Against 19 etch rates of Si, Ge and their compounds, each taken as one site's barrier, it's 27 kJ/mol (30%) off, and orders only 16 of 21 clear pairs rightly, so it doesn't predict selectivities. Its 22 activation energies are 30 kJ/mol (51%) too low on average. No molecule tested an oxidation, fluoride's attack on Si, or any bond of Si or Ge but Si–O, and nothing tested HfO₂, ZrO₂, a low-k film or any III–V compound but AlN. For Si–O bonds, ωB97M-V's barriers are 13 kJ/mol (19%) too high on average for four methylsiloxanes with H₃O⁺ and OH⁻, but 30 (30%) too low against six etch rates of silica. In our own tests, three new searches in place of the one, with an earlier and less thorough way of following them up, moved 102 barriers by 4 kJ/mol (6%) on average, 13 of them by over 10, and by at most 26. Converging and vibrating the structures again in a triple-zeta basis on every atom moved 21 smaller cases' barriers by 1.2 kJ/mol (1.4%) on average, and by at most 4. The forces leave out the grid's response. Adding it, on a finer grid, moved 34 structures' free energies by 0.3 kJ/mol on average (0.4% of a typical barrier), and by at most 3.", "separate_reactants": {"about": "The zero of every level is the cluster alone at 1 mol/L, and the etchant together with its waters at 1 mol/L, each in the continuum.", "cluster": {"centre": "Si5", "centre's_charge": 1.98, "centre's_neighbours": [{"atoms": "Si5–O4", "group": "O(B), which leaves", "length_ang": 1.634, "bond_order": 0.67, "charge": -0.89, "hydrogen_bonds_accepted": 0}, {"atoms": "Si5–O6", "group": "OH", "length_ang": 1.635, "bond_order": 0.75, "charge": -0.91, "hydrogen_bonds_accepted": 0, "angle_from_the_leaving_atom": 105}, {"atoms": "Si5–O7", "group": "OH", "length_ang": 1.631, "bond_order": 0.76, "charge": -0.91, "hydrogen_bonds_accepted": 0, "angle_from_the_leaving_atom": 113}, {"atoms": "Si5–O8", "group": "OH", "length_ang": 1.629, "bond_order": 0.76, "charge": -0.91, "hydrogen_bonds_accepted": 0, "angle_from_the_leaving_atom": 109}], "highest_filled_eV": -11.565, "lowest_empty_eV": 0.49}, "etchant_with_its_waters": {"molecules": "HF + 3 H₂O", "highest_filled_eV": -11.694}}, "mechanism": "associative: the centre takes a new group, and the bond breaks afterwards", "lowest_path_found": [{"point": "the reactants' complex", "molecules": "BSiH₅O₆ + HF + 3 H₂O", "free_energy_at_25_C_kJ_per_mol": {"ωB97M-V": 12.1, "PBE0-D3(BJ)": 7.0, "r²SCAN-D4": 5.5, "LC-ωPBE-D3(BJ)": 12.1, "CCSD(T)": 15.8, "ωB97M-V in C-PCM": 12.7}, "energy_without_thermal_terms_by_ωB97M-V_kJ_per_mol": -42.0, "centre": "Si5", "centre's_charge": 1.97, "centre's_neighbours": [{"atoms": "Si5–O4", "group": "O(B), which leaves", "length_ang": 1.632, "bond_order": 0.68, "charge": -0.88, "hydrogen_bonds_accepted": 0}, {"atoms": "Si5–O6", "group": "OH", "length_ang": 1.647, "bond_order": 0.71, "charge": -0.89, "hydrogen_bonds_accepted": 1, "angle_from_the_leaving_atom": 103}, {"atoms": "Si5–O7", "group": "OH", "length_ang": 1.632, "bond_order": 0.76, "charge": -0.91, "hydrogen_bonds_accepted": 0, "angle_from_the_leaving_atom": 114}, {"atoms": "Si5–O8", "group": "OH", "length_ang": 1.617, "bond_order": 0.8, "charge": -0.93, "hydrogen_bonds_accepted": 0, "angle_from_the_leaving_atom": 110}], "imaginary_modes_counted_as_real_per_cm": ["21i"]}, {"point": "saddle 1", "what": "Between the two ends of its descents, Si5–F9 forms.", "unstable_mode_per_cm": "199i", "that_mode_mostly_changes": ["Si5–F9"], "free_energy_at_25_C_kJ_per_mol": {"ωB97M-V": 63.2, "PBE0-D3(BJ)": 61.0, "r²SCAN-D4": 53.9, "LC-ωPBE-D3(BJ)": 65.7, "CCSD(T)": 74.4, "ωB97M-V in C-PCM": 66.5}, "energy_without_thermal_terms_by_ωB97M-V_kJ_per_mol": -9.4, "centre": "Si5", "centre's_charge": 1.93, "centre's_neighbours": [{"atoms": "Si5–O4", "group": "O(B), which leaves", "length_ang": 1.635, "bond_order": 0.68, "charge": -0.87, "hydrogen_bonds_accepted": 0}, {"atoms": "Si5–O6", "group": "OH", "length_ang": 1.685, "bond_order": 0.64, "charge": -0.87, "hydrogen_bonds_accepted": 1, "angle_from_the_leaving_atom": 97}, {"atoms": "Si5–O7", "group": "OH", "length_ang": 1.639, "bond_order": 0.77, "charge": -0.91, "hydrogen_bonds_accepted": 0, "angle_from_the_leaving_atom": 118}, {"atoms": "Si5–O8", "group": "OH", "length_ang": 1.657, "bond_order": 0.71, "charge": -0.89, "hydrogen_bonds_accepted": 1, "angle_from_the_leaving_atom": 115}, {"atoms": "Si5–F9", "group": "F", "length_ang": 2.295, "bond_order": 0.19, "charge": -0.71, "hydrogen_bonds_accepted": 1, "angle_from_the_leaving_atom": 86}]}, {"point": "intermediate 1", "what": "an adduct", "molecules": "BSiH₅O₆F⁻ + H₃O⁺ + 2 H₂O", "free_energy_at_25_C_kJ_per_mol": {"ωB97M-V": 29.5, "PBE0-D3(BJ)": 29.2, "r²SCAN-D4": 20.6, "LC-ωPBE-D3(BJ)": 32.4, "CCSD(T)": 35.8, "ωB97M-V in C-PCM": 27.3}, "energy_without_thermal_terms_by_ωB97M-V_kJ_per_mol": -45.9, "centre": "Si5", "centre's_charge": 1.92, "centre's_neighbours": [{"atoms": "Si5–O4", "group": "O(B), which leaves", "length_ang": 1.726, "bond_order": 0.53, "charge": -0.88, "hydrogen_bonds_accepted": 0}, {"atoms": "Si5–O6", "group": "OH", "length_ang": 1.692, "bond_order": 0.66, "charge": -0.88, "hydrogen_bonds_accepted": 1, "angle_from_the_leaving_atom": 90}, {"atoms": "Si5–O7", "group": "OH", "length_ang": 1.687, "bond_order": 0.68, "charge": -0.9, "hydrogen_bonds_accepted": 1, "angle_from_the_leaving_atom": 92}, {"atoms": "Si5–O8", "group": "OH", "length_ang": 1.689, "bond_order": 0.66, "charge": -0.88, "hydrogen_bonds_accepted": 1, "angle_from_the_leaving_atom": 89}, {"atoms": "Si5–F9", "group": "F", "length_ang": 1.746, "bond_order": 0.48, "charge": -0.66, "hydrogen_bonds_accepted": 0, "angle_from_the_leaving_atom": 178}]}, {"point": "saddle 2", "what": "Between the two ends of its descents, H18 moves from O12 to O4.", "unstable_mode_per_cm": "545i", "that_mode_mostly_changes": ["O4–H18", "O12–H18"], "free_energy_at_25_C_kJ_per_mol": {"ωB97M-V": 29.3, "PBE0-D3(BJ)": 28.8, "r²SCAN-D4": 19.1, "LC-ωPBE-D3(BJ)": 30.2, "CCSD(T)": 35.2, "ωB97M-V in C-PCM": 30.2}, "energy_without_thermal_terms_by_ωB97M-V_kJ_per_mol": -33.2, "note": "By ωB97M-V, with the thermal terms, it lies under a neighbouring minimum, and so is no barrier from that side.", "centre": "Si5", "centre's_charge": 1.93, "centre's_neighbours": [{"atoms": "Si5–O4", "group": "O(B), which leaves", "length_ang": 1.84, "bond_order": 0.42, "charge": -0.78, "hydrogen_bonds_accepted": 1}, {"atoms": "Si5–O6", "group": "OH", "length_ang": 1.677, "bond_order": 0.68, "charge": -0.88, "hydrogen_bonds_accepted": 1, "angle_from_the_leaving_atom": 88}, {"atoms": "Si5–O7", "group": "OH", "length_ang": 1.675, "bond_order": 0.68, "charge": -0.89, "hydrogen_bonds_accepted": 1, "angle_from_the_leaving_atom": 89}, {"atoms": "Si5–O8", "group": "OH", "length_ang": 1.665, "bond_order": 0.72, "charge": -0.92, "hydrogen_bonds_accepted": 0, "angle_from_the_leaving_atom": 87}, {"atoms": "Si5–F9", "group": "F", "length_ang": 1.716, "bond_order": 0.51, "charge": -0.65, "hydrogen_bonds_accepted": 0, "angle_from_the_leaving_atom": 179}], "other_changing_bonds": [{"atoms": "O4–H18", "length_ang": 1.227, "bond_order": 0.38}, {"atoms": "O12–H18", "length_ang": 1.19, "bond_order": 0.44}], "other_imaginary_modes_counted_as_real_per_cm": ["4i"]}, {"point": "intermediate 2", "what": "an adduct", "molecules": "BSiH₆O₆F + 3 H₂O", "free_energy_at_25_C_kJ_per_mol": {"ωB97M-V": 30.3, "PBE0-D3(BJ)": 33.9, "r²SCAN-D4": 26.5, "LC-ωPBE-D3(BJ)": 34.3, "CCSD(T)": 33.5, "ωB97M-V in C-PCM": 29.8}, "energy_without_thermal_terms_by_ωB97M-V_kJ_per_mol": -39.7, "centre": "Si5", "centre's_charge": 1.94, "centre's_neighbours": [{"atoms": "Si5–O4", "group": "OH(B), which leaves", "length_ang": 1.931, "bond_order": 0.35, "charge": -0.71, "hydrogen_bonds_accepted": 0}, {"atoms": "Si5–O6", "group": "OH", "length_ang": 1.667, "bond_order": 0.69, "charge": -0.88, "hydrogen_bonds_accepted": 1, "angle_from_the_leaving_atom": 86}, {"atoms": "Si5–O7", "group": "OH", "length_ang": 1.665, "bond_order": 0.69, "charge": -0.88, "hydrogen_bonds_accepted": 1, "angle_from_the_leaving_atom": 86}, {"atoms": "Si5–O8", "group": "OH", "length_ang": 1.655, "bond_order": 0.73, "charge": -0.92, "hydrogen_bonds_accepted": 0, "angle_from_the_leaving_atom": 85}, {"atoms": "Si5–F9", "group": "F", "length_ang": 1.692, "bond_order": 0.53, "charge": -0.64, "hydrogen_bonds_accepted": 0, "angle_from_the_leaving_atom": 180}]}, {"point": "saddle 3", "what": "Between the two ends of its descents, Si5–O4 breaks.", "unstable_mode_per_cm": "116i", "that_mode_mostly_changes": ["O4–Si5"], "free_energy_at_25_C_kJ_per_mol": {"ωB97M-V": 29.2, "PBE0-D3(BJ)": 34.3, "r²SCAN-D4": 28.2, "LC-ωPBE-D3(BJ)": 35.4, "CCSD(T)": 32.2, "ωB97M-V in C-PCM": 29.2}, "energy_without_thermal_terms_by_ωB97M-V_kJ_per_mol": -36.3, "note": "By ωB97M-V, with the thermal terms, it lies under a neighbouring minimum, and so is no barrier from that side.", "centre": "Si5", "centre's_charge": 1.97, "centre's_neighbours": [{"atoms": "Si5–O4", "group": "OH(B), which leaves", "length_ang": 2.224, "bond_order": 0.22, "charge": -0.72, "hydrogen_bonds_accepted": 0}, {"atoms": "Si5–O6", "group": "OH", "length_ang": 1.636, "bond_order": 0.76, "charge": -0.91, "hydrogen_bonds_accepted": 0, "angle_from_the_leaving_atom": 84}, {"atoms": "Si5–O7", "group": "OH", "length_ang": 1.65, "bond_order": 0.71, "charge": -0.88, "hydrogen_bonds_accepted": 1, "angle_from_the_leaving_atom": 82}, {"atoms": "Si5–O8", "group": "OH", "length_ang": 1.652, "bond_order": 0.71, "charge": -0.88, "hydrogen_bonds_accepted": 1, "angle_from_the_leaving_atom": 81}, {"atoms": "Si5–F9", "group": "F", "length_ang": 1.648, "bond_order": 0.57, "charge": -0.62, "hydrogen_bonds_accepted": 0, "angle_from_the_leaving_atom": 179}]}, {"point": "the products' complex", "molecules": "SiH₃O₃F + BH₃O₃ + 3 H₂O", "free_energy_at_25_C_kJ_per_mol": {"ωB97M-V": -3.6, "PBE0-D3(BJ)": -5.9, "r²SCAN-D4": -8.6, "LC-ωPBE-D3(BJ)": 2.6, "CCSD(T)": -5.0, "ωB97M-V in C-PCM": -0.2}, "energy_without_thermal_terms_by_ωB97M-V_kJ_per_mol": -68.2, "centre": "Si5", "centre's_charge": 2.0, "centre's_neighbours": [{"atoms": "Si5–O4", "group": "OH(B), which leaves", "length_ang": 3.777, "bond_order": 0, "charge": -0.72, "hydrogen_bonds_accepted": 1}, {"atoms": "Si5–O6", "group": "OH", "length_ang": 1.634, "bond_order": 0.74, "charge": -0.91, "hydrogen_bonds_accepted": 1}, {"atoms": "Si5–O7", "group": "OH", "length_ang": 1.618, "bond_order": 0.79, "charge": -0.94, "hydrogen_bonds_accepted": 0}, {"atoms": "Si5–O8", "group": "OH", "length_ang": 1.618, "bond_order": 0.79, "charge": -0.94, "hydrogen_bonds_accepted": 0}, {"atoms": "Si5–F9", "group": "F", "length_ang": 1.609, "bond_order": 0.62, "charge": -0.59, "hydrogen_bonds_accepted": 0}]}], "barrier": {"at_25_C_kJ_per_mol": {"ωB97M-V": 63.2, "PBE0-D3(BJ)": 61.0, "r²SCAN-D4": 53.9, "LC-ωPBE-D3(BJ)": 65.7, "CCSD(T)": 74.4, "ωB97M-V in C-PCM": 66.5}, "range_over_the_methods_kJ_per_mol": 20.5, "that_range_as_percent_of_ωB97M-V's_barrier": 32, "by_ωB97M-V_it_runs": "from the separate reactants to saddle 1", "its_parts_by_ωB97M-V_kJ_per_mol": {"energy_in_a_vacuum": -12.1, "the_continuum": 2.7, "zero_point_energy": 15.6, "thermal_enthalpy": -5.1, "minus_T_times_entropy": 62.2}, "the_same_rise_by_the_structures'_B3LYP-D4_kJ_per_mol": 56.0}, "rates": [{"celsius": 25, "barrier_by_ωB97M-V_kJ_per_mol": 63.2, "log10_of_the_rate_per_second_with_1_mol_per_L_of_etchant": {"ωB97M-V": 1.7, "PBE0-D3(BJ)": 2.1, "r²SCAN-D4": 3.3, "LC-ωPBE-D3(BJ)": 1.3, "CCSD(T)": -0.2, "ωB97M-V in C-PCM": 1.1}, "log10_of_the_dilute_rate_constant_from_the_separate_reactants_by_ωB97M-V_L_per_mol_s": 1.7}, {"celsius": 80, "barrier_by_ωB97M-V_kJ_per_mol": 74.8, "log10_of_the_rate_per_second_with_1_mol_per_L_of_etchant": {"ωB97M-V": 1.8, "PBE0-D3(BJ)": 2.1, "r²SCAN-D4": 3.2, "LC-ωPBE-D3(BJ)": 1.4, "CCSD(T)": 0.1, "ωB97M-V in C-PCM": 1.3}}], "another_path": {"mechanism": "associative: the centre takes a new group, and the bond breaks afterwards", "points": ["the reactants' complex", {"point": "saddle 4", "what": "Between the two ends of its descents, Si5–F9 forms and H21 moves from O11 to O6.", "unstable_mode_per_cm": "198i", "that_mode_mostly_changes": ["Si5–F9"], "free_energy_at_25_C_kJ_per_mol": {"ωB97M-V": 66.1, "PBE0-D3(BJ)": 64.9, "r²SCAN-D4": 58.0, "LC-ωPBE-D3(BJ)": 68.7, "CCSD(T)": 77.6, "ωB97M-V in C-PCM": 74.1}, "energy_without_thermal_terms_by_ωB97M-V_kJ_per_mol": -5.3, "centre": "Si5", "centre's_charge": 1.93, "centre's_neighbours": [{"atoms": "Si5–O4", "group": "O(B), which leaves", "length_ang": 1.632, "bond_order": 0.69, "charge": -0.88, "hydrogen_bonds_accepted": 0}, {"atoms": "Si5–O6", "group": "OH", "length_ang": 1.687, "bond_order": 0.63, "charge": -0.86, "hydrogen_bonds_accepted": 1, "angle_from_the_leaving_atom": 97}, {"atoms": "Si5–O7", "group": "OH", "length_ang": 1.639, "bond_order": 0.77, "charge": -0.91, "hydrogen_bonds_accepted": 0, "angle_from_the_leaving_atom": 119}, {"atoms": "Si5–O8", "group": "OH", "length_ang": 1.657, "bond_order": 0.71, "charge": -0.89, "hydrogen_bonds_accepted": 1, "angle_from_the_leaving_atom": 114}, {"atoms": "Si5–F9", "group": "F", "length_ang": 2.309, "bond_order": 0.18, "charge": -0.72, "hydrogen_bonds_accepted": 1, "angle_from_the_leaving_atom": 86}], "other_changing_bonds": [{"atoms": "O6–H21", "length_ang": 1.556, "bond_order": 0.17}, {"atoms": "O11–H21", "length_ang": 1.024, "bond_order": 0.66}]}, {"point": "intermediate 3", "what": "an adduct", "molecules": "BSiH₆O₆F + 3 H₂O", "free_energy_at_25_C_kJ_per_mol": {"ωB97M-V": 16.5, "PBE0-D3(BJ)": 22.4, "r²SCAN-D4": 15.7, "LC-ωPBE-D3(BJ)": 23.1, "CCSD(T)": 18.8, "ωB97M-V in C-PCM": 18.1}, "energy_without_thermal_terms_by_ωB97M-V_kJ_per_mol": -56.6, "centre": "Si5", "centre's_charge": 1.94, "centre's_neighbours": [{"atoms": "Si5–O4", "group": "O(B), which leaves", "length_ang": 1.654, "bond_order": 0.64, "charge": -0.89, "hydrogen_bonds_accepted": 0}, {"atoms": "Si5–O6", "group": "OH₂", "length_ang": 1.891, "bond_order": 0.39, "charge": -0.71, "hydrogen_bonds_accepted": 0, "angle_from_the_leaving_atom": 88}, {"atoms": "Si5–O7", "group": "OH", "length_ang": 1.659, "bond_order": 0.73, "charge": -0.92, "hydrogen_bonds_accepted": 0, "angle_from_the_leaving_atom": 118}, {"atoms": "Si5–O8", "group": "OH", "length_ang": 1.659, "bond_order": 0.73, "charge": -0.92, "hydrogen_bonds_accepted": 0, "angle_from_the_leaving_atom": 118}, {"atoms": "Si5–F9", "group": "F", "length_ang": 1.72, "bond_order": 0.5, "charge": -0.62, "hydrogen_bonds_accepted": 1, "angle_from_the_leaving_atom": 94}]}, {"point": "saddle 5", "what": "Between the two ends of its descents, H21 moves from O6 to O11.", "unstable_mode_per_cm": "483i", "that_mode_mostly_changes": ["O6–H21", "O11–H21"], "free_energy_at_25_C_kJ_per_mol": {"ωB97M-V": 24.5, "PBE0-D3(BJ)": 22.9, "r²SCAN-D4": 14.6, "LC-ωPBE-D3(BJ)": 26.7, "CCSD(T)": 30.1, "ωB97M-V in C-PCM": 24.3}, "energy_without_thermal_terms_by_ωB97M-V_kJ_per_mol": -41.3, "note": "By ωB97M-V, with the thermal terms, it lies under a neighbouring minimum, and so is no barrier from that side.", "centre": "Si5", "centre's_charge": 1.93, "centre's_neighbours": [{"atoms": "Si5–O4", "group": "O(B), which leaves", "length_ang": 1.666, "bond_order": 0.63, "charge": -0.87, "hydrogen_bonds_accepted": 0}, {"atoms": "Si5–O6", "group": "OH", "length_ang": 1.795, "bond_order": 0.49, "charge": -0.79, "hydrogen_bonds_accepted": 1, "angle_from_the_leaving_atom": 88}, {"atoms": "Si5–O7", "group": "OH", "length_ang": 1.666, "bond_order": 0.73, "charge": -0.91, "hydrogen_bonds_accepted": 0, "angle_from_the_leaving_atom": 121}, {"atoms": "Si5–O8", "group": "OH", "length_ang": 1.681, "bond_order": 0.68, "charge": -0.88, "hydrogen_bonds_accepted": 1, "angle_from_the_leaving_atom": 117}, {"atoms": "Si5–F9", "group": "F", "length_ang": 1.752, "bond_order": 0.47, "charge": -0.63, "hydrogen_bonds_accepted": 1, "angle_from_the_leaving_atom": 92}], "other_changing_bonds": [{"atoms": "O6–H21", "length_ang": 1.242, "bond_order": 0.39}, {"atoms": "O11–H21", "length_ang": 1.176, "bond_order": 0.45}]}, "intermediate 1", "saddle 2", "intermediate 2", "saddle 3", "the products' complex"], "barrier_at_25_C_kJ_per_mol": {"ωB97M-V": 66.1, "PBE0-D3(BJ)": 64.9, "r²SCAN-D4": 58.0, "LC-ωPBE-D3(BJ)": 68.7, "CCSD(T)": 77.6, "ωB97M-V in C-PCM": 74.1}}, "net_reaction": {"about": "That bond's reaction with the neutral reagent, between separate molecules in the continuum with no explicit water, each at 1 mol/L but for water, which is pure. Against eight measured equilibria, ωB97M-V's net reactions are 28 kJ/mol (109%) too favourable for the four in which HF replaces a borate's OH, and 6 (47%) off on average for the rest. Against the NBS tables (Wagman et al., J. Phys. Chem. Ref. Data 11, Suppl. 2, 1982), ωB97M-V in SMD hydrates a lone HF 14 kJ/mol (43%) too weakly, and a water 4 kJ/mol (16%) too strongly, which by itself makes the side with HF too high.", "smiles": "F + OB(O)O[Si](O)(O)O >> OB(O)O + O[Si](O)(O)F", "free_energy_at_25_C_kJ_per_mol": {"ωB97M-V": -44.6, "PBE0-D3(BJ)": -44.4, "r²SCAN-D4": -47.5, "LC-ωPBE-D3(BJ)": -43.7, "CCSD(T)": -44.7, "ωB97M-V in C-PCM": -41.3}, "energy_without_thermal_terms_by_ωB97M-V_kJ_per_mol": -35.8}, "starts_in_the_search": 8248, "series": ["Si(OH)₃ bound to a glass's dopant through O, in which what changes is the group that leaves", "Si(OH)₃–OB(OH)₂ with each etchant"], "structures_ang": {"the separate cluster": ["O 2.422 1.452 0.560", "B 1.533 0.458 0.258", "O 1.956 -0.838 0.142", "O 0.203 0.745 0.060", "Si -1.135 -0.137 -0.262", "O -1.400 -1.011 1.094", "O -0.992 -1.056 -1.603", "O -2.360 0.864 -0.652", "H 2.009 2.328 0.617", "H 2.907 -0.954 0.293", "H -2.158 -1.614 1.121", "H -0.351 -1.783 -1.606", "H -2.633 1.546 -0.021"], "the reactants' complex": ["O -1.902 -1.602 -1.490", "B -1.548 -1.581 -0.176", "O -2.441 -1.945 0.800", "O -0.279 -1.203 0.208", "Si 0.427 -0.765 1.613", "O -0.343 0.639 2.003", "O 0.293 -1.887 2.791", "O 2.023 -0.596 1.414", "F -0.060 -0.514 -3.093", "O 0.500 1.491 -1.963", "O 2.827 1.086 -0.551", "O -1.394 2.049 -0.145", "H -1.202 -1.258 -2.093", "H -3.311 -2.193 0.452", "H -0.083 1.126 2.799", "H -0.594 -2.139 3.091", "H 2.353 0.023 0.714", "H 0.205 0.390 -2.579", "H -0.211 1.697 -1.292", "H 1.338 1.368 -1.452", "H 3.508 0.689 -1.119", "H 3.223 1.912 -0.225", "H -1.093 1.590 0.671", "H -2.234 1.623 -0.377"], "saddle 1": ["O -0.490 2.725 -0.387", "B -0.229 1.932 0.714", "O -0.787 2.194 1.922", "O 0.623 0.878 0.488", "Si 1.110 -0.537 1.146", "O 1.754 -1.193 -0.266", "O 2.438 -0.536 2.108", "O -0.109 -1.621 1.436", "F 0.236 0.255 3.115", "O -1.811 -1.898 -0.747", "O 0.087 -1.057 -2.255", "O -0.275 1.406 -2.805", "H -1.107 3.451 -0.210", "H -0.460 1.486 2.564", "H 2.198 -2.051 -0.197", "H 2.219 -0.217 3.000", "H -0.565 -1.405 2.268", "H -1.305 -1.894 0.101", "H -2.065 -2.823 -0.895", "H -0.738 -1.409 -1.753", "H 0.828 -1.104 -1.560", "H -0.074 -0.059 -2.478", "H -0.404 1.928 -1.978", "H -1.076 1.548 -3.333"], "intermediate 1": ["O -0.216 2.594 0.458", "B -1.087 1.508 0.543", "O -2.432 1.746 0.708", "O -0.528 0.290 0.468", "Si -1.048 -1.341 0.249", "O -0.732 -1.232 -1.410", "O -2.589 -0.976 0.830", "O 0.200 -1.840 1.272", "F -1.530 -3.006 0.040", "O 2.421 -0.287 1.371", "O 1.258 0.301 -2.363", "O 2.094 1.576 -0.335", "H -0.628 3.469 0.509", "H -2.878 0.875 0.785", "H -0.888 -2.055 -1.895", "H -3.213 -1.716 0.818", "H 0.279 -2.801 1.365", "H 1.295 2.091 -0.015", "H 3.187 -0.847 1.171", "H 1.629 -0.889 1.339", "H 0.498 -0.259 -2.039", "H 0.882 0.887 -3.038", "H 2.256 0.827 0.366", "H 1.772 1.084 -1.195"], "saddle 2": ["O 0.053 2.570 0.206", "B -0.822 1.555 0.489", "O -2.171 1.748 0.429", "O -0.268 0.337 0.848", "Si -0.987 -1.356 0.888", "O -0.729 -1.438 -0.766", "O -2.422 -0.692 1.442", "O 0.239 -1.746 1.944", "F -1.635 -2.945 0.925", "O 2.697 0.889 -1.574", "O 0.249 0.345 -2.578", "O 2.148 0.393 0.898", "H -0.393 3.405 -0.001", "H -2.626 0.941 0.758", "H -0.995 -2.276 -1.172", "H -3.148 -1.326 1.540", "H 0.246 -2.677 2.205", "H 0.959 0.355 0.890", "H 3.328 0.284 -1.994", "H 1.818 0.699 -2.003", "H -0.143 -0.271 -1.910", "H -0.311 1.135 -2.553", "H 2.473 -0.486 1.155", "H 2.441 0.554 -0.067"], "intermediate 2": ["O 0.130 2.572 0.281", "B -0.781 1.585 0.517", "O -2.119 1.785 0.431", "O -0.263 0.332 0.870", "Si -1.032 -1.439 0.911", "O -0.583 -1.539 -0.691", "O -2.468 -0.687 1.291", "O 0.095 -1.733 2.087", "F -1.695 -2.995 0.950", "O 2.670 1.023 -1.679", "O 0.177 0.336 -2.545", "O 2.260 0.324 0.876", "H -0.279 3.423 0.062", "H -2.591 0.965 0.706", "H -0.798 -2.382 -1.117", "H -3.236 -1.272 1.357", "H 0.102 -2.645 2.411", "H 0.781 0.312 0.895", "H 3.308 0.495 -2.184", "H 1.781 0.788 -2.053", "H -0.136 -0.305 -1.862", "H -0.439 1.082 -2.494", "H 2.605 -0.566 1.045", "H 2.508 0.540 -0.067"], "saddle 3": ["O -1.019 -0.204 2.523", "B 0.073 0.156 1.793", "O 0.872 1.205 2.162", "O 0.407 -0.543 0.646", "Si -0.666 -2.060 -0.577", "O 0.783 -2.819 -0.576", "O -1.603 -2.148 0.779", "O -0.869 -0.737 -1.546", "F -1.454 -3.169 -1.507", "O 2.376 0.528 -0.673", "O -1.353 1.902 -0.826", "O 1.173 2.921 -1.092", "H -1.460 -0.969 2.088", "H 0.575 1.641 2.975", "H 1.480 -2.461 -0.008", "H -2.360 -2.753 0.738", "H -1.340 -0.908 -2.377", "H 1.367 3.528 -0.361", "H 1.188 -0.145 0.136", "H 2.506 0.102 -1.535", "H -1.203 0.948 -1.013", "H -1.722 1.929 0.069", "H 2.009 1.430 -0.876", "H 0.239 2.627 -0.944"], "the products' complex": ["O -0.279 -1.703 1.141", "B -0.938 -2.253 0.078", "O -2.169 -2.829 0.236", "O -0.373 -2.220 -1.182", "Si -0.009 1.495 -1.759", "O 0.862 0.113 -1.787", "O 0.897 2.688 -1.147", "O -1.467 1.296 -1.086", "F -0.315 1.939 -3.276", "O -1.511 0.818 1.537", "O 2.084 -0.484 0.634", "O 1.724 2.168 1.347", "H 0.622 -1.338 0.945", "H -2.483 -2.818 1.153", "H 0.384 -0.748 -1.691", "H 1.228 2.569 -0.212", "H -1.529 1.126 -0.103", "H -0.926 -2.630 -1.866", "H -2.400 0.732 1.914", "H -1.126 -0.084 1.575", "H 1.922 -0.287 -0.315", "H 2.926 -0.964 0.672", "H 1.917 1.207 1.250", "H 0.959 2.209 1.942"], "saddle 4": ["O -1.416 2.315 -0.342", "B -0.742 1.753 0.709", "O -1.153 2.032 1.977", "O 0.337 0.926 0.454", "Si 1.237 -0.254 1.133", "O 1.859 -0.884 -0.303", "O 2.627 0.150 1.902", "O 0.354 -1.553 1.662", "F 0.447 0.512 3.163", "O -1.535 -2.204 -0.318", "O 0.033 -1.214 -2.080", "O -0.628 1.214 -2.795", "H -1.104 1.987 -1.214", "H -0.577 1.504 2.611", "H 2.498 -1.610 -0.236", "H 2.435 0.493 2.792", "H -0.033 -1.366 2.535", "H -2.355 -1.710 -0.164", "H -0.977 -2.042 0.479", "H -0.697 -1.599 -1.461", "H 0.837 -1.086 -1.458", "H -0.253 -0.290 -2.385", "H -1.330 1.263 -3.466", "H 0.136 1.664 -3.194"], "intermediate 3": ["O -1.900 2.060 -0.078", "B -1.362 1.386 0.984", "O -1.769 1.758 2.243", "O -0.456 0.385 0.755", "Si 0.455 -0.739 1.557", "O 1.060 -1.360 -0.124", "O 2.046 -0.369 1.851", "O -0.177 -2.261 1.744", "F -0.055 -0.230 3.119", "O -0.931 -1.804 -1.785", "O 1.941 0.693 -1.621", "O -0.762 0.910 -2.330", "H -1.545 1.717 -0.932", "H -1.322 1.215 2.916", "H 1.510 -0.639 -0.646", "H 2.205 0.039 2.714", "H -0.658 -2.391 2.574", "H -1.022 -0.859 -2.056", "H -1.762 -2.022 -1.336", "H 2.597 0.509 -2.313", "H 0.295 -1.642 -0.720", "H 2.306 1.438 -1.117", "H -0.905 1.270 -3.219", "H 0.211 0.937 -2.182"], "saddle 5": ["O -0.611 2.789 -0.427", "B -0.322 2.025 0.686", "O -0.785 2.424 1.911", "O 0.424 0.905 0.469", "Si 0.954 -0.434 1.307", "O 1.563 -1.073 -0.255", "O 2.503 -0.518 1.915", "O -0.111 -1.729 1.434", "F 0.372 0.200 2.834", "O -1.856 -2.154 -0.665", "O 0.060 -1.088 -2.147", "O -0.585 1.384 -2.824", "H -1.160 3.566 -0.244", "H -0.505 1.780 2.591", "H 2.029 -1.921 -0.207", "H 2.574 -0.258 2.845", "H -0.621 -1.731 2.258", "H -1.278 -2.091 0.135", "H -2.008 -3.102 -0.799", "H -0.758 -1.501 -1.740", "H 0.816 -1.065 -1.247", "H -0.178 -0.144 -2.406", "H 0.075 1.786 -3.410", "H -0.592 1.948 -2.016"]}, "run_times": ["search by a learned potential (OrbMol-v2) plus a model of solvation (24 atoms): 592 s on 32 vCPUs (AMD EPYC).", "convergence of saddles, with the descents to their ends, by B3LYP-D4 in C-PCM water, in PySCF, 5 runs (24 atoms): 237 to 514 s each on 8 vCPUs (AMD EPYC).", "relaxation of the lowest candidates by B3LYP-D4 in C-PCM water, in PySCF, 5 runs (24 atoms): 320 to 411 s each on 8 vCPUs (AMD EPYC, Intel Xeon).", "vibrations by B3LYP-D4 in C-PCM water, in PySCF, 11 runs (13 to 24 atoms): 165 to 745 s each on 16 vCPUs (AMD EPYC).", "search by a learned potential (OrbMol-v2) plus a model of solvation, 2 runs (11 to 13 atoms): 172 to 238 s each on 16 vCPUs (AMD EPYC).", "relaxation of the lowest candidates by B3LYP-D4 in C-PCM water, in PySCF, 5 runs (2 to 13 atoms): 12 to 233 s each on 4 vCPUs (AMD EPYC).", "vibrations by B3LYP-D4 in C-PCM water, in PySCF, 4 runs (2 to 11 atoms): 7 to 113 s each on 4 vCPUs (AMD EPYC).", "search by a learned potential (OrbMol-v2) plus a model of solvation, 3 runs (2 to 8 atoms): 11 to 184 s each on 4 vCPUs (AMD EPYC).", "def2-TZVPD single points in PySCF, in four functionals in SMD water, and in ωB97M-V also in C-PCM and a vacuum, 15 runs (2 to 24 atoms): 11 to 1,199 s each on 4 vCPUs (AMD EPYC, Intel Xeon)."]}